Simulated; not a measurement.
{"formula": "KLuW2O8", "space_group": "C2/c", "property": "the optical frequencies, with the atoms that move in each", "method": {"name": "lattice dynamics at Γ, starting from the crystal as relaxed in r²SCANh", "program": "our DFT code", "run_in": "r²SCANh", "as_run": ["Our DFT code calculated the vibrations at Γ by perturbation theory in r²SCANh, for the relaxed crystal. The force constants come from a coarser k-mesh than usual, and are corrected by the change that r²SCAN shows between the two."], "in_general": "The harmonic frequencies at the zone centre of the primitive cell are calculated in the ground state's own method and magnetic order, for a metal or an insulator. They leave out the longitudinal shift, anharmonicity and the rest of the zone, so they can't show that a crystal is stable. Against 15 or more crystals' measurements, r²SCAN's and HSE06's highest frequency was typically 2 or 3% off, more if soft. Our DFT code gives the force constants, or VASP the forces on displaced atoms, from which our own scripts take them. The scripts impose the crystal's symmetry and the acoustic sum rule, and find the modes."}, "notes": ["Our DFT code calculated the vibrations at Γ by perturbation theory in r²SCANh, for the relaxed crystal. The force constants come from a coarser k-mesh than usual, and are corrected by the change that r²SCAN shows between the two."], "values": {"lowest_optical_vibration_at_Γ_in_cm⁻¹": 63, "highest_vibration_at_Γ_without_the_longitudinal_shift_in_cm⁻¹": 961}, "structure": {"cell": {"a": 10.608, "b": 10.232, "c": 7.475, "beta": 130.85}, "sites": [["K", "4e", 0, 0.2012, 0.25], ["Lu", "4e", 0, 0.7731, 0.25], ["W", "8f", 0.1977, 0.4993, 0.2354], ["O", "8f", 0.022, 0.3907, 0.9671], ["O", "8f", 0.1262, 0.0846, 0.6894], ["O", "8f", 0.1918, 0.424, 0.4444], ["O", "8f", 0.2206, 0.1571, 0.1216]], "relaxed_in": "r²SCANh", "starting_structure": "a measured one from the Crystallography Open Database"}, "notes_on_the_results": {"notes": ["Optical vibrations at Γ in cm⁻¹, each with the element that has the largest share of its kinetic energy: 63 (57% Lu), 89 (80% W), 98 (48% Lu), 103 (49% W), 104 (45% W), 109 (58% Lu), 112 (50% W), 113 (55% Lu), 115 (85% K), 121 (55% W), 131 (81% K), 131 (47% K), 144 (70% K), 148 (70% W), 157 (48% K), 158 (70% K), 164 (88% O), 171 (68% W), 174 (82% O), 182 (78% O), 189 (45% W), 198 (45% W), 209 (93% O), 222 (44% W), 227 (51% O), 239 (88% O), 239 (94% O), 264 (62% O), 269 (86% O), 287 (81% O), 289 (92% O), 293 (99% O), 304 (97% O), 305 (95% O), 309 (98% O), 323 (90% O), 332 (95% O), 350 (94% O), 354 (95% O), 356 (87% O), 375 (88% O), 377 (94% O), 386 (94% O), 404 (94% O), 414 (88% O), 427 (96% O), 434 (96% O), 443 (98% O), 447 (98% O), 460 (99% O), 470 (88% O), 534 (100% O), 538 (100% O), 608 (91% O), 626 (91% O), 683 (98% O), 688 (98% O), 738 (95% O), 762 (95% O), 769 (93% O), 783 (93% O), 787 (91% O), 789 (92% O), 820 (91% O), 849 (92% O), 900 (99% O), 930 (97% O), 946 (98% O), 961 (97% O). In a polar crystal these are the transverse frequencies.", "Each element's frequency in cm⁻¹, if one of its atoms moved in every primitive cell, all in step, with the other atoms held, as a root mean square over sites and directions: K 136, Lu 139, W 274 and O 531. The root mean square of all the frequencies at Γ, with the three acoustic ones as zero, is 451 cm⁻¹."]}, "run_times": {"this_calculation": ["Our DFT code, r²SCANh DFPT Γ-point phonons with their ground state (24 atoms, 16 k-points): 42 min on 16 vCPUs (AMD EPYC).", "Our DFT code, r²SCAN DFPT Γ-point phonons with their ground state, 2 runs (24 atoms): 43 s (16 k-points) and 52 s (3×3×3 k-mesh) on 16 vCPUs (AMD EPYC).", "Together these used 12 vCPU-hours."]}}